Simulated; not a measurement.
{"formula": "ZrCr2", "space_group": "I4_122", "property": "the elastic constants, and the bulk, shear and Young's moduli, in HSE06+D3", "method": {"name": "small strains in HSE06, starting from the crystal as relaxed in HSE06+D3", "program": "dft", "run_in": "HSE06+D3", "in_general": "The crystal is relaxed in HSE06, with D3 dispersion if its ground state is in HSE06+D3 or has layers, chains or molecules, and strained slightly along each independent direction, in its magnetic order. Each cell's atoms are relaxed on a coarse k-mesh, and r²SCAN's change of stress on a fine one corrects for that, except in magnetic, correlated or nearly gapless insulators. The moduli are Hill's means at 0 K. The DFT code relaxes the crystal and each strained cell's atoms, and gives the stresses. Our own scripts combine them and fit the constants.", "caveats": ["A hybrid's shear constants of a metal may be far from converged on this k-mesh, and any instability may be the mesh's. In one test in PBE0, C₁₁ − C₁₂ ran from −29 to +86 GPa over five meshes.", "Those differ slightly, which adds to the error of any difference between the runs, and can by itself fail a check."]}, "caution": "Some of these results are doubtful; see the notes after them.", "values": {"bulk_modulus_in_HSE06+D3_in_GPa": null, "shear_modulus_in_HSE06+D3_in_GPa": null, "Young's_modulus_in_HSE06+D3_in_GPa": null}, "structure": {"cell": {"a": 5.179, "c": 7.726}, "sites": [["Zr", "4a", 0, 0, 0], ["Cr", "8f", 0.4825, 0.25, 0.125]], "relaxed_in": "HSE06+D3", "starting_structure": "a measured one from the Crystallography Open Database"}, "notes_on_the_results": {"notes": ["The DFT code strained the relaxed crystal in HSE06+D3. Its largest moment is 3.33 μB. Its stresses are corrected for a coarse k-mesh by runs of r²SCAN+rVV10. r²SCAN has next to no gap there, so that correction is rough. In our tests on six metals, a third fewer k-points along each axis of the coarse mesh moved the bulk modulus by up to 1% and the shear modulus by up to 17%. None of the six had moments, and a magnet's moduli may move more. HSE06 is poor for d metals. In a magnetic alloy or element, HSE06+D3 has several states of the d orbitals, and one of lower symmetry may lie below this one. In our tests in HSE06 one did in four of eight such metals, by 0.04 to 0.21 eV per atom.", "Stiffness: a strain of about 2% moves atoms by up to 0.34 Å, too far for the stresses to be taken as linear in it, so there are no reliable elastic constants. The crystal is very soft along that motion, or unstable.", "A linear fit to the stresses all the same gives, in GPa, C₁₁ = 249, C₁₂ = −37.7, C₁₃ = 157, C₃₃ = 102, C₄₄ = 63.1, C₆₆ = 44.2 (atoms relaxed under strains of about 2%, x along a and y in the plane of a and b). By those the crystal would be mechanically unstable. These numbers may be far off, and don't count as results."], "on_the_method": {"caveats": ["r²SCAN has next to no gap there, so that correction is rough. In our tests on six metals, a third fewer k-points along each axis of the coarse mesh moved the bulk modulus by up to 1% and the shear modulus by up to 17%.", "None of the six had moments, and a magnet's moduli may move more. HSE06 is poor for d metals. In a magnetic alloy or element, HSE06+D3 has several states of the d orbitals, and one of lower symmetry may lie below this one. In our tests in HSE06 one did in four of eight such metals, by 0.04 to 0.21 eV per atom."]}}, "run_times": {"this_calculation": ["r²SCAN+rVV10 relaxation in a fixed cell for the elastic constants, 5 runs (12 atoms, 968 k-points, spin-polarised): from 2.5 min (4 steps) to 15 min (5 steps) on 16 vCPUs, summing to 42 min.", "HSE06+D3 relaxation in a fixed cell for the elastic constants, 5 runs (12 atoms, 32 k-points, spin-polarised): from 4.2 min (4 steps) to 20 min (7 steps) on 16 vCPUs (AMD EPYC), summing to 52 min.", "r²SCAN+rVV10 single point for the elastic constants, 8 runs (12 atoms, spin-polarised): from 13 s (32 k-points) to 43 s (75 k-points) on 4 vCPUs (Intel Xeon), summing to 3.3 min.", "r²SCAN+rVV10 single point for the elastic constants (12 atoms, 75 k-points, spin-polarised): 12 s on 16 vCPUs (AMD EPYC).", "r²SCAN+rVV10 single point for the elastic constants, 5 runs (12 atoms, 968 k-points, spin-polarised): 47 s to 3.5 min each on 16 vCPUs (AMD EPYC), summing to 10 min.", "HSE06+D3 single point for the elastic constants, 4 runs (12 atoms, 75 k-points, spin-polarised): 5.5 to 14 min each on 16 vCPUs (AMD EPYC), summing to 37 min.", "Together these used 38 vCPU-hours."]}}